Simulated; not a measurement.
{"formula": "CoIr3", "space_group": "R-3m", "property": "magnetic ground state among collinear orders", "method": {"name": "r²SCAN", "program": "dft", "known_error": "On metals of V to Ni other than oxides and halides in our tests, it told rightly whether a magnet has a net moment or is an antiferromagnet in 82 of 96, made strong magnets' net moments 14% too large on average, and gave moments to 13 of 22 that have no magnetic order. Its competing phases and elements may have used any of our builds. Put on one zero, their energies agreed within 0.13 meV per atom in nine of ten, but about one magnetic run in fifty ended in another state."}, "notes": ["The moments are spins alone, and a site's is that within a sphere whose radius is about 0.4 of its atom's shortest bond.", "A label such as Ir1 counts that element's sites, in the structure's order.", "The values with spin–orbit coupling rest on a further run, with no atom moved and the spins started along c. All the others leave it out.", "Moments that are too large can reverse the polarisation's sign, as they do in iron.", "r²SCAN puts the magnetic metals Cr, Fe and Co too low in energy beside many of their compounds, so one that has been made can seem unstable, most of all where that element is among its competing phases.", "In our tests r²SCAN made most magnetic metals' net moments too large, a few by over half. A weak moment can be several times too large, and even a large one may not be real."], "caution": "Some of these results are doubtful; see the notes after them.", "structure": {"cell": {"a": 2.689, "c": 25.881}, "sites": [["Co", "3a", 0, 0, 0], ["Ir", "3b", 0, 0, 0.5], ["Ir", "6c", 0, 0, 0.2534]], "relaxed_in": "r²SCAN", "starting_structure": "a calculated one from the Alexandria database"}, "values": {"magnetic_order": "ferromagnetic", "kind_of_order_is_decided_in_this_method": false, "net_moment_μB_per_formula_unit": 1.97, "magnetisation_T": 0.42, "site_moments_μB": {"Co": 1.95, "Ir1": -0.13, "Ir2": 0.13}, "spin_polarisation_at_fermi_level_percent": -21, "with_spin_orbit": {"sizes_of_spin_moments_μB": {"Co": 1.94, "Ir": 0.13}, "net_spin_moment_μB_per_formula_unit": 1.96}, "without_it_on_the_same_k_points": {"sizes_of_spin_moments_μB": {"Co": 1.95, "Ir": 0.13}, "net_spin_moment_μB_per_formula_unit": 1.93}, "list_of_orders": [{"order": "parallel spins", "energy_meV_per_magnetic_atom": 0}, {"order": "spins opposed in none of the Co–Co pairs at 2.69 Å and all at 8.78 Å", "energy_meV_per_magnetic_atom": 4.2}, {"order": "spins opposed in 1/3 of the Co–Co pairs at 2.69 Å and 1/6 at 8.78 Å", "energy_meV_per_magnetic_atom": 88}, {"order": "spins opposed in 1/3 of the Co–Co pairs at 2.69 Å and 5/6 at 8.78 Å", "energy_meV_per_magnetic_atom": 90}]}, "ground_state": {"method": "r²SCAN", "program": "dft", "energy_above_hull_meV_per_atom": 31}, "notes_on_the_results": {"notes": ["By their coarse meshes of k-points, the list's energies can be several meV off.", "The polarisation is averaged over about 0.1 eV, and is negative since it favours the minority spin.", "Another structure of this formula, one built by analogy with a form of NiIr₃, in space group I4/mmm, lies 29 meV per atom below the crystal.", "The magnetic order is undecided, since the lowest states are too close to rank with confidence. One of them has opposed spins and no net moment, and the values are for another.", "This is the lowest state found from eight collinear starts. The list's distances and energies, per Co, are from rougher runs with fewer k-points, on the structure relaxed from parallel spins. With the two compared states relaxed and with the full k-points, the best other state lies 3.9 meV per Co higher. The list leaves out further states, from +118 up."]}}